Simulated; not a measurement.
{"title": "Electromigration: the electrons' wind on dissolved Pd as it jumps into a vacancy of Ta", "method": "Plane-wave PAW DFT, at 570 eV with a Fermi–Dirac smearing of 0.1 eV and no spin–orbit coupling, in a cell of 64 sites at the cold lattice. r²SCAN relaxed this named jump's ends, from shaken starts, and its path, by a nudged elastic band of five images, and searched its start and top for lower electronic states. Other routes through the crystal weren't searched here. On a spline through that band, and with no further relaxation, 11 images (half of them by symmetry) gave self-consistent Hamiltonians on 5×5×5 k-points, which the program projected on s, p and d orbitals on 2×2×2. The highest energy is that of a parabola through the top three. The wind is from our own script, and not from that program. It sets each Hamiltonian into the infinite crystal, solves for the scattered waves at the Fermi level (broadened by 0.06 eV) to all orders, fills them as a current would with one relaxation time for all, and sums their work on the atom and its yielding neighbours. Between images it interpolates the Hamiltonians by a cubic, and takes more points of that wherever the force peaks. PBEsol, RPBE and LAK take the same path, scaled to each one's own volume of the crystal, and start from the same spin state. This is a jump in the bulk, whereas atoms in a thin line mostly move along its boundaries and faces. LAK's energies aren't given.", "our tests": "From cells of 64 sites to ones of 108 or 125, r²SCAN's K changed by 1 to 11% for the own atoms of Al, Cu and Mo, by 9 µΩ·cm (over half of a value near zero) for Rh's, and by 40% for Ni in NiAl. From about 100 sites to twice as many, it changed by 7% for that jump and by 4% for one of Al in CuAl2. Twice as many images changed it by 2% or less for Mn in Cu and Nb in Al3Nb, by 3 and 12 µΩ·cm (17% and nearly all, of values near zero) for Ir in IrAl and Rh in RhSi, and by 6 to 48% for Co in Cu, Rh, Ir, W and Co2Si, whose electronic state seems to switch on the way. A band of 11 images changed it by at most 5% in five crooked jumps, and twice the broadening raised Mo's by 11%. On unrelaxed jumps in PBEsol, a rough second route through the program's own linear response gave the force at the top within about 15% in Cu and Al and 35% in Mo. The single relaxation time is untested, and matters most where electrons and holes nearly cancel.", "lab check": "This method missed its lab check. Against 14 firmly measured effective charges times resistivities, nearly all in noble or simple metals, the main method had the wrong sign in 1 (sodium, whose cold cell distorted), and erred by a factor of 1.7 on average, with a wrong sign counted as tenfold. Against 14 less certain ones it had the wrong sign in 4, and the factor was 3.3. In transition metals its sign was wrong in 3 of 4. Most measurements include the direct force, and laboratories differ severalfold. We found none for Ru, Mo, Rh, Ir, W or a compound.", "host": {"formula": "Ta", "structure": "bcc", "space group": "Im-3m (229)", "a, b and c in r²SCAN, Å": [3.305, 3.305, 3.305]}, "jump": {"sites": "from the Ta site to another", "length, Å": 2.86, "in units of a, b and c": [0.5, 0.5, 0.5]}, "result": {"about": "K is the current's work over the whole jump, divided by the jump's length, the charge e and the current density. It's negative where the atom is pushed along the electrons' flow, towards the anode, and K over the metal's resistivity is the wind's part of this jump's effective charge Z*. The field's direct force isn't in it. An element's measured Z* combines all the jumps that carry it through the crystal, and a solute's also has the flow of vacancies around it.", "the wind's coefficient K, in µΩ·cm, for a current along the jump": {"r²SCAN": 41, "PBEsol": 42, "RPBE": 40, "LAK": 21}, "K with the Fermi level 0.05 eV lower and higher, in r²SCAN": [44, 39], "direction": "As calculated, with the current along the jump, the wind pushes it against the electrons' flow in each method, and their range is 58% of their mean. K's real sign may be the opposite, since this method often had the wrong sign against the few, uncertain measurements in transition metals.", "the size of its mean force at 10 MA/cm², in r²SCAN, eV/µm": 0.041, "the highest energy over the start, with no current, eV": {"r²SCAN": 1.14, "PBEsol": 1.13, "RPBE": 0.98}, "rates": {"about": "The common logarithm of (kT/h) exp(−E/kT), per second, for this jump once the vacancy is there, with the highest energy as E. The prefactor is assumed, so it may be a power of ten or two off. In our tests, larger cells changed such barriers by up to 7%, or by up to about 2.5 powers of ten at 105 °C.", "105 °C": {"r²SCAN": -2.3, "PBEsol": -2.2, "RPBE": -0.2}, "400 °C": {"r²SCAN": 4.6, "PBEsol": 4.7, "RPBE": 5.8}}}, "along the path, in r²SCAN": {"the atom's progress along the jump at each image, Å": [-0.05, 0.22, 0.51, 0.81, 1.12, 1.43, 1.74, 2.05, 2.35, 2.64, 2.91], "energy at each image, eV": [0.0, 0.16, 0.55, 0.94, 1.12, 1.14, 1.12, 0.94, 0.55, 0.16, 0.0], "K in each stretch between images, µΩ·cm": [-37, -7, 60, 86, 83, 83, 86, 60, -7, -37], "its nearest atoms in r²SCAN, Å": {"at the start": ["3 Ta at 2.85", "1 Ta at 2.86", "3 Ta at 2.87", "2 Ta at 3.26", "1 Ta at 3.27", "2 Ta at 3.30", "1 Ta at 3.31"], "at the top": ["4 Ta at 2.77", "2 Ta at 2.78"]}, "the whole defect's resistivity, µΩ·cm per at.%": {"by our script, with Ziman's formula, along the jump": {"at the start": 8.83, "at the middle image": 11.7}, "at the start, as a mean over directions": {"by that formula": 8.75, "by the program's own solver, in r²SCAN": 8.55}}}, "series": ["The electrons' wind on dissolved Pd in conductors for wiring", "The electrons' wind on atoms that jump 2.86 Å into a vacancy of Ta"], "structures, in r²SCAN": {"crystal": {"primitive vectors, Å": [[-1.6527, 1.6527, 1.6527], [1.6527, -1.6527, 1.6527], [1.6527, 1.6527, -1.6527]], "atoms, Å": ["Ta 0 0 0"], "supercell, in primitive vectors": [[4, 0, 0], [0, 4, 0], [0, 0, 4]]}, "the jump's two sites, Å": [[0.0, 0.0, 0.0], [1.6527, 1.6527, 1.6527]], "the atom and its nearest at the start, from its first site": ["Pd -0.028 -0.03 -0.03", "Ta 1.657 -1.653 -1.652", "Ta -1.654 -1.654 1.654", "Ta -1.653 1.656 -1.654", "Ta -1.681 -1.681 -1.679", "Ta 1.623 1.62 -1.694", "Ta 1.623 -1.694 1.62", "Ta -1.696 1.621 1.619", "Ta 0.099 3.228 0.098", "Ta 0.098 0.101 3.228", "Ta 3.232 0.099 0.096", "Ta -0.018 -3.334 -0.018", "Ta -0.018 -0.018 -3.333", "Ta -3.335 -0.019 -0.019", "Ta 3.224 0.072 3.226", "Ta 0.07 3.224 3.224", "Ta 3.229 3.227 0.067", "Ta -0.003 -3.293 -3.291", "Ta -3.292 -0.003 -3.292", "Ta -3.293 -3.294 -0.002"], "the atom and its nearest at the top, from its first site": ["Pd 0.828 0.828 0.828", "Ta 1.602 -1.72 1.6", "Ta 0.051 3.373 0.053", "Ta 0.05 0.053 3.374", "Ta 1.602 1.599 -1.721", "Ta 3.377 0.052 0.051", "Ta -1.724 1.601 1.601", "Ta 3.188 0.087 3.189", "Ta 0.085 3.188 3.19", "Ta -1.535 1.565 -1.537", "Ta 1.568 -1.535 -1.538", "Ta 3.194 3.193 0.081", "Ta -1.542 -1.54 1.571", "Ta 3.26 3.26 3.258", "Ta -1.607 -1.607 -1.605", "Ta 1.655 5.04 1.654", "Ta 5.042 1.657 1.656", "Ta 1.654 1.655 5.043", "Ta -0.003 -3.387 -0.001", "Ta -3.389 -0.004 -0.004", "Ta -0.001 -0.002 -3.39"]}, "run_times": ["r²SCAN relaxation of the perfect crystal (1 atoms): 8 s on 8 vCPUs (AMD EPYC).", "r²SCAN relaxations and nudged elastic band in the DFT code, in which at least one calculation stopped for want of memory (63 atoms): 6,917 s on 16 vCPUs (Intel Xeon Platinum 8488C).", "r²SCAN relaxations and nudged elastic band in the DFT code (63 atoms): 198 s on one H100.", "r²SCAN single points along a jump, with their models in local orbitals, in the DFT code (63 atoms): 1,719 s on 16 vCPUs (Intel Xeon).", "PBEsol stresses of the perfect crystal, for its volume, in the DFT code (1 atoms): 8 s on 8 vCPUs (AMD EPYC).", "PBEsol single points along a jump, with their models in local orbitals, in the DFT code (63 atoms): 1,887 s on 16 vCPUs (Intel Xeon 6975P-C).", "RPBE stresses of the perfect crystal, for its volume, in the DFT code (1 atoms): 8 s on 8 vCPUs (AMD EPYC).", "RPBE single points along a jump, with their models in local orbitals, in the DFT code (63 atoms): 2,042 s on 16 vCPUs (Intel Xeon).", "LAK stresses of the perfect crystal, for its volume, in the DFT code (1 atoms): 8 s on 8 vCPUs (AMD EPYC).", "LAK single points along a jump, with their models in local orbitals, in the DFT code (63 atoms): 1,466 s on 16 vCPUs (AMD EPYC).", "r²SCAN residual resistivity in the DFT code (63 atoms): 353 s on 16 vCPUs (Intel Xeon)."]}